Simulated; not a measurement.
{"formula": "Mn5Ge2", "space_group": "Ibam", "property": "Raman spectrum", "method": {"name": "harmonic modes at Γ, from force constants by displacements in r²SCAN", "program": "The DFT code, with our own scripts for the modes and their symmetries", "known_error": "In our tests on 8 metals, half of 23 measured Raman lines were met within 2.1%, but three were 13 to 15% off."}, "notes": ["Only a few kinds of bond are examined in naming a mode's motion, so it may also stretch others.", "The lines' areas aren't calculated.", "Scattering by magnons is left out.", "The k-points can move a metal's low modes far: in our tests a denser mesh raised one by half in one metal, and made a large imaginary one real in another.", "The remaining notes are on the crystal's structure and ground state.", "r²SCAN can give a metal moments that are too large, or that the real one lacks, and can choose the wrong order.", "r²SCAN's large moments on Mn made several metals' volumes over 5% too large in our tests."], "caution": "Some of these results are doubtful; see the notes after them.", "structure": {"cell": {"a": 6.263, "b": 12.102, "c": 5.381}, "sites": [["Mn", "4a", 0, 0, 0.25], ["Mn", "8g", 0, 0.2314, 0.25], ["Mn", "8j", 0.1833, 0.4038, 0], ["Ge", "8j", 0.2244, 0.6185, 0]], "relaxed_in": "r²SCAN", "starting_structure": "a calculated one from the Materials Project"}, "values": {"lines_allowed_by_symmetry": 21, "strongest_line_cm-1": null, "strongest_line_percent_of_area": null, "strongest_line_efficiency_1e-9_per_cm_per_sr": null, "total_efficiency_1e-9_per_cm_per_sr": null, "lines": [{"frequency_cm-1": 52, "symmetry": "B1g", "kinetic_energy_and_motion": "Mn 66%, Ge 34%"}, {"frequency_cm-1": 101, "symmetry": "B3g", "kinetic_energy_and_motion": "Mn 63%, Ge 37%"}, {"frequency_cm-1": 105, "symmetry": "B2g", "kinetic_energy_and_motion": "Mn 65%, Ge 35%"}, {"frequency_cm-1": 109, "symmetry": "Ag", "kinetic_energy_and_motion": "Mn 74%, Ge 26%"}, {"frequency_cm-1": 127, "symmetry": "B3g", "kinetic_energy_and_motion": "Mn 89%"}, {"frequency_cm-1": 144, "symmetry": "Ag", "kinetic_energy_and_motion": "Ge 57%, Mn 43%"}, {"frequency_cm-1": 146, "symmetry": "B3g", "kinetic_energy_and_motion": "Mn 93%"}, {"frequency_cm-1": 147, "symmetry": "B1g", "kinetic_energy_and_motion": "Mn 51%, Ge 49%"}, {"frequency_cm-1": 161, "symmetry": "B2g", "kinetic_energy_and_motion": "Mn 83%, Ge 17%"}, {"frequency_cm-1": 166, "symmetry": "Ag", "kinetic_energy_and_motion": "Mn 78%, Ge 22%"}, {"frequency_cm-1": 181, "symmetry": "B1g", "kinetic_energy_and_motion": "Mn 76%, Ge 24%"}, {"frequency_cm-1": 190, "symmetry": "B1g", "kinetic_energy_and_motion": "Mn 91%"}, {"frequency_cm-1": 194, "symmetry": "Ag", "kinetic_energy_and_motion": "Ge 59%, Mn 41%; stretches Mn–Ge"}, {"frequency_cm-1": 197, "symmetry": "B3g", "kinetic_energy_and_motion": "Mn 87%"}, {"frequency_cm-1": 205, "symmetry": "B2g", "kinetic_energy_and_motion": "Mn 71%, Ge 29%; stretches Mn–Ge"}, {"frequency_cm-1": 212, "symmetry": "B1g", "kinetic_energy_and_motion": "Mn 60%, Ge 40%"}, {"frequency_cm-1": 231, "symmetry": "B2g", "kinetic_energy_and_motion": "Mn 81%, Ge 19%; stretches Mn–Ge"}, {"frequency_cm-1": 244, "symmetry": "B1g", "kinetic_energy_and_motion": "Mn 78%, Ge 22%; stretches Mn–Ge"}, {"frequency_cm-1": 247, "symmetry": "B3g", "kinetic_energy_and_motion": "Mn 69%, Ge 31%; stretches Mn–Ge"}, {"frequency_cm-1": 248, "symmetry": "Ag", "kinetic_energy_and_motion": "Mn 63%, Ge 37%; stretches Mn–Ge"}, {"frequency_cm-1": 277, "symmetry": "B1g", "kinetic_energy_and_motion": "Mn 79%, Ge 21%; stretches Mn–Ge"}], "optical_modes_by_where_symmetry_allows_them": {"Raman": "5Ag + 7B1g + 4B2g + 5B3g", "infrared": "4B1u + 5B2u + 6B3u", "neither Raman nor infrared": "3Au"}}, "ground_state": {"method": "r²SCAN", "program": "dft", "energy_above_hull_meV_per_atom": 0, "magnetic_order": "ferrimagnetic"}, "notes_on_the_results": {"notes": ["In r²SCAN the crystal has no gap, so any laser would be in resonance.", "A separate calculation of its harmonic spectrum, by frozen waves, found no imaginary mode at its own wavevectors.", "The remaining notes are on the crystal's structure and ground state.", "Learned potentials relaxed some other structures of this formula and put them higher, and DFT didn't calculate them, so one may still be lower."]}, "run_times": {"this_property": ["r²SCAN finite-difference Γ-point phonons with their ground state (14 atoms, 432 k-points, spin-polarised): 24 min on 16 vCPUs (AMD EPYC)."]}}